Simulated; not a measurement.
{"formula": "CaZrV2O8", "space_group": "I-4m2", "property": "effective masses", "method": {"name": "r²SCAN without spin–orbit coupling or phonons, as the bare bands' conductivity masses, averaged over each edge's carriers at 300 K", "program": "The DFT code and BoltzTraP2 26.3.1", "known_error": "We have no test on bands as narrow as its holes', whose masses depend strongly on the functional, and whose real carriers often hop as small polarons, while in our tests the electrons' masses of 12 semiconductors were 8% off HSE06's."}, "notes": ["A carrier's mass is the harmonic mean over directions.", "The distance to the next band is the least at one k-point, among the states within 0.1 eV of the edge.", "Coordinates of k are in the reciprocal axes of the conventional cell.", "The remaining notes are on the crystal's structure and ground state.", "In our tests on thirteen oxides of pentavalent V, the gap in r²SCAN was from 13% narrower than the measured one to 30% wider, and more often wider."], "structure": {"cell": {"a": 7.011, "c": 6.143}, "sites": [["Ca", "2a", 0, 0, 0], ["Zr", "2c", 0, 0.5, 0.25], ["V", "2b", 0, 0, 0.5], ["V", "2d", 0, 0.5, 0.75], ["O", "8i", 0.1964, 0, 0.6649], ["O", "8i", 0.3219, 0, 0.0612]], "relaxed_in": "r²SCAN", "starting_structure": "a calculated one from the Materials Project"}, "values": {"electron_mass_mₑ": 1.0, "electron_masses_by_direction_mₑ": {"in the ab plane": 1.1, "along c": 0.87}, "electron_density_of_states_mass_mₑ": 0.99, "effective_density_of_conduction_states_at_300_K_per_cm3": 2.5e+19, "conduction_bottom_at": "Γ", "distance_to_the_next_conduction_band_eV": 0.8, "hole_mass_mₑ": 4.5, "hole_masses_by_direction_mₑ": {"in the ab plane": 3.8, "along c": 7.7}, "hole_density_of_states_mass_mₑ": 6.7, "effective_density_of_valence_states_at_300_K_per_cm3": 4.4e+20, "valence_top_at": "near k = (0, 0, 0.17)", "distance_to_the_next_valence_band_eV": 0.13}, "ground_state": {"method": "r²SCAN", "program": "dft", "energy_above_hull_meV_per_atom": 0, "magnetic_order": "none"}, "notes_on_the_results": {"notes": ["The valence band comes within 0.02 eV of its top at Γ too."]}, "run_times": {"this_property": ["r²SCAN single point with band energies, 3 runs (12 atoms, 4×4×4 k-mesh): from 8 s (bands at 1 k-point) to 17 s (bands at 76 k-points) on 4 vCPUs (AMD EPYC), summing to 37 s.", "r²SCAN single point with band energies, 3 runs (12 atoms, 4×4×4 k-mesh): from 13 s to 15 s (both of those: bands at 320 k-points) on 16 vCPUs (AMD EPYC), summing to 42 s.", "BoltzTraP2, band interpolation and Boltzmann transport (12 atoms, 4 bands, 299 irreducible k-points): 4 s on 4 vCPUs (AMD EPYC).", "Together these used 14 vCPU-minutes."]}}